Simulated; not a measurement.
{"formula": "LaPmO2Cl2", "space_group": "P4mm", "property": "effective masses", "method": {"name": "r²SCAN without spin–orbit coupling or phonons, as the bare bands' conductivity masses, averaged over each edge's carriers at 300 K", "program": "Our DFT code and BoltzTraP2 26.3.1", "known_error": "We have no test with 4f electrons in the core, and in our tests against HSE06 with spin–orbit coupling, r²SCAN's mean masses were 8% off for the electrons of 12 semiconductors and 13% off for the holes of nine, which were mostly too light."}, "notes": ["A carrier's mass is the harmonic mean over directions.", "The distance to the next band is the least at one k-point, among the states within 0.1 eV of the edge.", "Real 4f levels, which are left out, can lie within the gap, and then take the place of a band edge.", "The remaining notes are on the crystal's structure and ground state.", "Pm is calculated as trivalent, with its 4f electrons held in the core, so their moment and levels are left out. Its PAW file is pslibrary's, regenerated with an added f projector that was set by agreement with VASP.", "The gap in r²SCAN is usually too narrow, but the 4f levels that are left out, above all Pr's and Tb's, can really lie inside a wide gap, and make the real one narrower still."], "values": {"electron_mass_mₑ": 0.81, "electron_masses_by_direction_mₑ": {"in the ab plane": 0.67, "along c": 1.3}, "electron_density_of_states_mass_mₑ": 0.82, "effective_density_of_conduction_states_at_300_K_per_cm3": 1.9e+19, "conduction_bottom_at": "Γ", "distance_to_the_next_conduction_band_eV": 0.82, "hole_mass_mₑ": 2.2, "hole_masses_by_direction_mₑ": {"in the ab plane": 1.8, "along c": 4.1}, "hole_density_of_states_mass_mₑ": 9.1, "effective_density_of_valence_states_at_300_K_per_cm3": 6.9e+20, "valence_top_at": "Γ", "distance_to_the_next_valence_band_eV": 0.0}, "structure": {"cell": {"a": 4.068, "c": 6.859}, "sites": [["La", "1a", 0, 0, 0], ["Pm", "1b", 0.5, 0.5, 0.3471], ["O", "2c", 0.5, 0, 0.1782], ["Cl", "1a", 0, 0, 0.5395], ["Cl", "1b", 0.5, 0.5, 0.7987]], "relaxed_in": "r²SCAN", "starting_structure": "a calculated one from the Open Quantum Materials Database"}, "ground_state": {"method": "r²SCAN", "program": "our DFT code", "energy_above_hull_meV_per_atom": 5, "magnetic_order_without_4f_moments": "none"}, "notes_on_the_results": {"notes": ["Two bands meet at the valence top, to within 5 meV."]}, "run_times": {"this_property": ["Our DFT code, r²SCAN single point with band energies, 6 runs (6 atoms, 72 k-points): from 7 s (bands at 106 k-points) to 34 s (bands at 270 k-points) on 4 vCPUs, summing to 88 s.", "BoltzTraP2, band interpolation and Boltzmann transport (6 atoms, 4 bands, 649 irreducible k-points): 29 s on 4 vCPUs (AMD EPYC).", "Together these used 7.8 vCPU-minutes."]}}